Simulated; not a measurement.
{"formula": "InGa3O6", "space_group": "P-1", "property": "relaxed structure and formation energy", "method": {"name": "r²SCAN", "program": "dft", "known_error": "On oxides and halides in our tests, it missed measured formation enthalpies by 0.07 eV per atom and volumes by 1% on average. Its competing phases and elements may have used one too. Put on one zero, their energies agreed within 0.13 meV per atom in nine of ten, but about one magnetic run in fifty ended in another state."}, "notes": ["A learned potential took the relaxation's first steps, and DFT finished it. No distortion of lower symmetry was looked for, except any that an order of spins or orbitals brings, so the crystal may be unstable against one.", "The hull is built from a list of measured and predicted phases of these elements, in the same method. Most of those were relaxed by a learned potential and then loosely by DFT, which in a few left the potential's cell as it was.", "A label such as Ga1 counts that element's sites, in the structure's order.", "The formation energy is relative to tetragonal In, α-Ga and O₂ molecules.", "Our list of phases has no other structure of this formula, so none was compared.", "The gap in r²SCAN is typically 20 to 30% too narrow, by our tests."], "values": {"formation_energy_eV_per_atom": -2.017, "energy_above_hull_meV_per_atom": 12, "cohesive_energy_eV_per_atom": 4.81, "band_gap_eV": 2.64, "gap_is_direct": false, "least_direct_gap_eV": 2.66, "density_g_per_cm3": 6.13, "volume_Å3_per_atom": 11.37, "magnetic_order": "none", "dimensions_of_bonding": 3, "is_polar": false, "nearest_neighbours_Å": {"Ga–O": 1.83, "In–O": 2.11}, "neighbours": {"In": "6 O at 2.11 to 2.22 Å [InO₆ octahedron, angles 77 to 109°]", "Ga1 and Ga2": "4 O at 1.83 to 1.87 Å [GaO₄ tetrahedron, angles 102 to 121°]", "Ga3": "6 O at 1.93 to 2.08 Å [GaO₆ octahedron, angles 78 to 96°]", "O1": "2 Ga at 1.87 and 2.08 Å and 2 In at 2.19 and 2.22 Å", "O2, O3 and O4": "2 Ga at 1.83 to 1.94 Å and 1 In at 2.11 to 2.12 Å", "O5": "3 Ga (1 at 1.86, 1 at 1.87 and 1 at 1.98 Å)", "O6": "3 Ga (1 at 1.87, 1 at 2.07 and 1 at 2.08 Å) and 1 In at 2.22 Å"}, "shortest_distances_of_other_pairs_Å": {"Ga–Ga": 3.08, "In–Ga": 3.11, "In–In": 3.31}, "lowest_mixture_of_other_formulas": [{"formula": "Ga2O3", "space_group": "C2/m", "share_of_atoms": 0.5, "formation_energy_eV_per_atom": -2.087, "structure_is_from": "the Materials Project"}, {"formula": "InGaO3", "space_group": "P6_3/mmc", "share_of_atoms": 0.5, "formation_energy_eV_per_atom": -1.971, "structure_is_from": "the Materials Project"}], "energy_above_that_mixture_meV_per_atom": 12}, "measured": ["Measured on (In0.25Ga0.75)2O3 (alloy): band gap 4.55 eV (film).", "Measured on In0.5Ga1.5O3 (alloy, monoclinic beta-Ga2O3 type (dominant), C2/m): band gap 4.55 eV (film).", "Measured on (In0.25Ga0.75)2O3 (alloy): band gap 4.55 eV (PLD film)."], "structure": {"cell": {"a": 6.289, "b": 6.498, "c": 6.677, "alpha": 72, "beta": 61.95, "gamma": 75.79}, "sites": [["In", "2i", 0.0768, 0.3118, 0.195], ["Ga", "2i", 0.1081, 0.1729, 0.7089], ["Ga", "2i", 0.4052, 0.8117, 0.2941], ["Ga", "2i", 0.4222, 0.6883, 0.8169], ["O", "2i", 0.0628, 0.6664, 0.0614], ["O", "2i", 0.1295, 0.9665, 0.2635], ["O", "2i", 0.2392, 0.3233, 0.4042], ["O", "2i", 0.3013, 0.6778, 0.6035], ["O", "2i", 0.3683, 0.0101, 0.7688], ["O", "2i", 0.4555, 0.3527, 0.9321]], "relaxed_in": "r²SCAN", "before_relaxation": {"source": "an ordered model of a disordered alloy, made by putting other elements into a structure from the Materials Project or the Crystallography Open Database and relaxing it with the learned potential PET-OMat", "space_group": "P-1", "cell": {"a": 6.373, "b": 6.615, "c": 6.763, "alpha": 72.08, "beta": 61.94, "gamma": 75.9}, "sites": [["In", "2i", 0.0784, 0.3093, 0.1927], ["Ga", "2i", 0.108, 0.1747, 0.7076], ["Ga", "2i", 0.4041, 0.8126, 0.295], ["Ga", "2i", 0.4215, 0.6896, 0.8167], ["O", "2i", 0.0624, 0.6644, 0.0629], ["O", "2i", 0.1295, 0.966, 0.2627], ["O", "2i", 0.2391, 0.3226, 0.4024], ["O", "2i", 0.2994, 0.6781, 0.6043], ["O", "2i", 0.3672, 0.0117, 0.7686], ["O", "2i", 0.456, 0.3528, 0.9309]]}}, "notes_on_the_results": {"notes": ["Through its 6 O, In shares edges with 1 In and 3 Ga, and corners with 7 Ga. Through its 4 O, Ga1 shares corners with 4 In and 5 Ga (Ga–O–Ga 111 to 128°). Through its 4 O, Ga2 shares corners with 3 In and 6 Ga (Ga–O–Ga 111 to 128°). Through its 6 O, Ga3 shares edges with 3 In and 1 Ga, and corners with 7 Ga (Ga–O–Ga 117 to 128°).", "No moments survive from a start with parallel spins.", "The band gap is indirect, from a point near k = (0.33, 0.1, 0.17) to Γ. The least direct gap lies at Γ. Here k is in the reciprocal axes of the conventional cell."]}, "run_times": {"relaxation_and_ground_state": ["The learned potential PET-MAD, first guess at the structure, which DFT may not use (20 atoms): 12 s on 4 vCPUs (Intel Xeon).", "r²SCAN single point (20 atoms, 48 k-points, spin-polarised): 40 s on 4 vCPUs (Intel Xeon Platinum 8488C).", "r²SCAN single point (20 atoms, 180 k-points): 8 s on 16 vCPUs (AMD EPYC).", "r²SCAN relaxation (20 atoms, 48 k-points, 5 steps): 7 s on 16 vCPUs (AMD EPYC).", "r²SCAN single point with band energies, 2 runs (20 atoms, 48 k-points): 22 s (bands at 67 k-points) and 54 s (bands at 155 k-points) on 4 vCPUs (Intel Xeon).", "Together these used 13 vCPU-minutes."]}}